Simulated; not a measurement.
{"formula": "NiCu", "space_group": "Cm", "property": "Bader charges", "method": {"name": "r²SCAN, with Bader's analysis of the density", "program": "our DFT code", "known_error": "In our tests on over 100 crystals, our DFT code's and VASP's mean charges of an element differed by 0.01 e in the median, and by about 0.3 e at most, in perchlorates, where our DFT code's match a calculation with all the electrons."}, "notes": ["A Bader charge is not an oxidation state: in a salt it's usually smaller, and in an alloy it also counts how the atoms share the space.", "Our own script averages the atoms' charges, and gives any maximum of the density on a bond between two like atoms of a non-metal or metalloid to those atoms.", "Electrons between the atoms, as in an electride, count as an atom's unless the density has a maximum there.", "The remaining notes are on the crystal's structure and ground state.", "r²SCAN can give a metal moments that are too large, or that the real one lacks, and can choose the wrong order."], "caution": "The crystal's structure or ground state is in some doubt; see the notes after the results.", "structure": {"cell": {"a": 9.322, "b": 2.478, "c": 5.893, "beta": 105.48}, "sites": [["Ni", "2a", 0, 0, 0], ["Ni", "2a", 0.0546, 0, 0.6107], ["Ni", "2a", 0.3972, 0, 0.2777], ["Cu", "2a", 0.3348, 0, 0.6661], ["Cu", "2a", 0.6703, 0, 0.3323], ["Cu", "2a", 0.7232, 0, 0.9448]], "relaxed_in": "r²SCAN", "starting_structure": "a calculated one from the Alexandria database"}, "values": {"mean_charges_e": {"Ni": -0.03, "Cu": 0.03}, "mean_basin_volumes_Å3": {"Ni": 11.0, "Cu": 10.8}}, "ground_state": {"method": "r²SCAN", "program": "our DFT code", "energy_above_hull_meV_per_atom": 65, "magnetic_order": "antiferromagnetic", "kind_of_order_is_decided_in_this_method": false}, "notes_on_the_results": {"notes": ["The remaining notes are on the crystal's structure and ground state.", "Another structure of this formula, one from the Materials Project in space group R-3m, lies 26 meV per atom below the crystal.", "The magnetic order is undecided, since the lowest states are too close to rank with confidence."]}, "run_times": {"this_property": ["Our DFT code, r²SCAN single point with Bader charges (12 atoms, 768 k-points, spin-polarised): 2.1 min on 16 vCPUs (AMD EPYC)."]}}